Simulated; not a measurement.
{"formula": "C8H16CuIN4S2", "space_group": "C2/c", "property": "relaxed structure and formation energy", "method": {"name": "r²SCAN+rVV10", "program": "dft", "known_error": "On molecular and organic crystals with hydrogen in our tests, none with a Hubbard U, it put 14 formation energies 0.1 eV per atom below their measured enthalpies, and made volumes 5% too small, on average. Its competing phases and elements may have used any of our builds. Put on one zero, their energies agreed within 0.13 meV per atom in nine of ten, but about one magnetic run in fifty ended in another state."}, "notes": ["The values with spin–orbit coupling rest on a further run, with no atom moved. All the others leave it out.", "The hull is built from a list of measured and predicted phases of these elements, in the same method. Most of those were relaxed by a learned potential and then loosely by DFT, which in a few left the potential's cell as it was.", "In our tests the cohesive energies of 22 transition metals missed by 0.4 eV per atom on average, and a compound carries its elements' errors in proportion.", "The formation energy leaves out zero-point energy, which matters with so much hydrogen, and in our tests those of compounds rich in N–H bonds lay 0.06 to 0.19 eV per atom below their measured enthalpies.", "The cohesive energy is relative to free atoms, and not to free molecules.", "An organic compound can lie far above the hull and still keep, since its bonds change only over high barriers.", "The groups are judged by their atoms' distances, and leave out bonds to metals.", "A label such as N1 counts that element's sites, in the structure's order.", "Our list of phases has no other structure of this formula, so none was compared.", "r²SCAN binds monovalent Cu in halides too weakly against divalent Cu and the metal, by 0.3 to 0.5 eV for each Cu atom in our tests against measurement. So it makes the real CuCl, CuBr and CuI unstable, and halides with less Cu too stable.", "r²SCAN+rVV10 puts Cu's and Ag's filled d levels too high, so such a compound's gap is typically 0.6 to 1.1 eV too narrow, and can close."], "values": {"formation_energy_eV_per_atom": -0.149, "energy_above_hull_meV_per_atom": 149, "cohesive_energy_eV_per_atom": 4.21, "band_gap_eV": 3.27, "gap_is_direct": true, "least_direct_gap_eV": 3.27, "density_g_per_cm3": 2.08, "volume_Å3_per_atom": 10.57, "magnetic_order": "none", "formation_energy_with_spin_orbit_eV_per_atom": -0.148, "band_gap_with_spin_orbit_eV": 3.24, "least_direct_gap_with_spin_orbit_eV": 3.24, "covalent_groups_of_non_metals_per_formula_unit": {"C4H8N2S": 2}, "dimensions_of_bonding": 0, "is_polar": false, "nearest_neighbours_Å": {"N–H": 1.02, "H–C": 1.09, "N–C": 1.34, "C–S": 1.71, "Cu–S": 2.19, "Cu–I": 2.56}, "neighbours": {"N1": "1 H at 1.02 Å and 2 C at 1.34 and 1.46 Å (C–N–C 111°)", "N2": "3 C (1 at 1.34, 1 at 1.44 and 1 at 1.46 Å)", "H1": "1 N at 1.02 Å, facing 1 I at 2.56 Å (N–H···I 168°)", "H2, H3, H4, H5, H6, H7 and H8": "1 C at 1.09 to 1.10 Å", "Cu": "2 S at 2.19 Å (115° apart) and 1 I at 2.56 Å [CuS₂I trigonal plane]", "C1": "2 N at 1.34 Å (110° apart) and 1 S at 1.71 Å", "C2 and C4": "2 H at 1.09 to 1.10 Å (109 to 110° apart), 1 N at 1.46 Å and 1 C at 1.53 Å (N–C–C 102 to 103°)", "C3": "3 H (2 at 1.09 and 1 at 1.10 Å) and 1 N at 1.44 Å", "S": "1 C at 1.71 Å and 1 Cu at 2.19 Å (C–S–Cu 111°)", "I": "1 Cu at 2.56 Å"}, "lowest_mixture_of_other_formulas": [{"formula": "(NH4)2S", "space_group": "Fm-3m", "share_of_atoms": 0.458, "formation_energy_eV_per_atom": -0.377, "structure_is_from": "OQMD"}, {"formula": "C", "share_of_atoms": 0.247}, {"formula": "NH4I", "space_group": "P4/nmm", "share_of_atoms": 0.188, "formation_energy_eV_per_atom": -0.499, "structure_is_from": "the Materials Project"}, {"formula": "Cu3S2", "space_group": "P-42_1m", "share_of_atoms": 0.052, "formation_energy_eV_per_atom": -0.267, "structure_is_by_analogy": true}, {"formula": "NH3", "space_group": "P2_13", "share_of_atoms": 0.042, "formation_energy_eV_per_atom": -0.365, "structure_is_from": "the Materials Project"}, {"formula": "CH4", "space_group": "I-43m", "share_of_atoms": 0.013, "formation_energy_eV_per_atom": -0.258, "structure_is_from": "the Materials Project"}], "energy_above_that_mixture_meV_per_atom": 149}, "structure": {"cell": {"a": 13.69, "b": 7.199, "c": 14.495, "beta": 108.79}, "sites": [["N", "8f", 0.0965, 0.2066, 0.4872], ["N", "8f", 0.1747, 0.4498, 0.5699], ["H", "8f", 0.0701, 0.1311, 0.4248], ["H", "8f", 0.1133, 0.0356, 0.6101], ["H", "8f", 0.1424, 0.3202, 0.1432], ["H", "8f", 0.1465, 0.3277, 0.6905], ["H", "8f", 0.1709, 0.2718, 0.0342], ["H", "8f", 0.2248, 0.0512, 0.5726], ["H", "8f", 0.2249, 0.2007, 0.313], ["H", "8f", 0.2276, 0.1631, 0.8586], ["Cu", "4e", 0, 0.3637, 0.25], ["C", "8f", 0.1132, 0.3889, 0.483], ["C", "8f", 0.159, 0.1277, 0.5805], ["C", "8f", 0.1913, 0.3584, 0.0992], ["C", "8f", 0.1935, 0.3023, 0.6431], ["S", "8f", 0.0662, 0.4719, 0.883], ["I", "4e", 0, 0.0087, 0.25]], "relaxed_in": "r²SCAN+rVV10", "before_relaxation": {"source": "a measured one from the Crystallography Open Database", "space_group": "C2/c", "cell": {"a": 13.71, "b": 7.422, "c": 14.723, "beta": 109.45}, "sites": [["N", "8f", 0.1078, 0.2269, 0.4814], ["N", "8f", 0.1646, 0.4653, 0.5694], ["H", "8f", 0.08, 0.17, 0.4276], ["H", "8f", 0.0945, 0.0887, 0.5969], ["H", "8f", 0.1459, 0.3176, 0.1417], ["H", "8f", 0.15, 0.3374, 0.6865], ["H", "8f", 0.1617, 0.2714, 0.0414], ["H", "8f", 0.2064, 0.0661, 0.5844], ["H", "8f", 0.2375, 0.1876, 0.3242], ["H", "8f", 0.2416, 0.1681, 0.8681], ["Cu", "4e", 0, 0.371, 0.25], ["C", "8f", 0.1173, 0.4048, 0.4806], ["C", "8f", 0.149, 0.1511, 0.5787], ["C", "8f", 0.1842, 0.349, 0.0984], ["C", "8f", 0.1874, 0.32, 0.6401], ["S", "8f", 0.076, 0.4606, 0.8807], ["I", "4e", 0, 0.026, 0.25]]}}, "measured": ["Measured at 100 K: a = 13.710 Å, b = 7.422 Å, c = 14.723 Å and β = 109.45° (Aulakh et al., Dalton transactions, 2017; COD 7041592). The relaxed volume is 4.3% smaller. In the measured cell, the relaxed fractional coordinates put every atom but H within 0.26 Å of its measured place, and every H within 0.48 Å. A measured place of H is often rough, above all where it was found with X-rays, which hardly see H and put it too near the atom that it is bonded to."], "notes_on_the_results": {"notes": ["DFT reaches this structure both by itself and after a learned potential has taken the relaxation's first steps. No distortion of lower symmetry was looked for, except any that an order of spins or orbitals brings, so the crystal may be unstable against one.", "The strongest bonds, judged by their lengths, form separate CuC₈N₄H₁₆S₂I groups, and the shortest contact between those is H–H at 2.45 Å. Between atoms other than H it is C–C at 3.53 Å.", "The formation energy is relative to N₂ molecules, H₂ molecules, fcc Cu, graphite, orthorhombic S₈ and solid I₂.", "No moments survive from a start with parallel spins.", "The band gap is direct, at the zone-boundary point k = (0.5, 0.5, 0). The valence bands are as high at a point near k = (0, 0.47, 0), to within 0.01 eV. Here k is in the reciprocal axes of the conventional cell."]}, "run_times": {"relaxation_and_ground_state": ["The learned potential PET-MAD, first guess at the structure, which DFT may not use (64 atoms): 27 s on 4 vCPUs (Intel Xeon).", "r²SCAN+rVV10 single point, 3 runs (64 atoms, 15 k-points): from 7 s to 9 s (spin-polarised) on 16 vCPUs, summing to 24 s.", "r²SCAN+rVV10 relaxation, 3 runs (64 atoms): from 15 s (64 k-points, 2 steps) to 25 s (15 k-points, 13 steps) on 16 vCPUs (AMD EPYC), summing to 63 s.", "r²SCAN+rVV10 single point with band energies, 2 runs (64 atoms, 15 k-points): 35 s (bands at 53 k-points) and 35 s (bands at 45 k-points) on 16 vCPUs (Intel Xeon).", "r²SCAN+rVV10+SOC single point with band energies (64 atoms, 15 k-points, bands at 12 k-points): 33 s on 16 vCPUs (Intel Xeon).", "Together these used 52 vCPU-minutes."]}}